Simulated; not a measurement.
{"formula": "NiPd", "space_group": "R-3m", "property": "optical response and colour of a metal", "method": {"name": "r²SCAN", "program": "dft", "known_error": "In our tests on 21 metals, its reflectance near 633 nm missed the measured one by 4 percentage points in the median, but by 19 to 28 in copper, TiN and AuAl₂, and in an earlier test by 38 in VN."}, "notes": ["The spectrum is that of independent particles, without local fields or spin–orbit coupling. The free electrons' damping isn't calculated, but taken as 0.1 eV. The transitions between bands are smeared by 0.1 eV, and their lifetimes, which would smooth peaks and dips, are left out.", "A reflectance is a flat surface's at normal incidence, and the colour is that of its mirror reflection in daylight. They and ε are means over polarisations. The film is free-standing and has that mean ε, and the sunlight is AM1.5G. The sphere is far smaller than the wavelength, and a value for a range is a mean over photon energy.", "These are the figures of the magnetic order that is given, and can change much with that order. The plasma energy and colour can be far off if the moments are false.", "The lowest plasmon is taken as the first energy at which ε₁ rises through zero with an ε₂ under 2, or under 5 if that zero is sharp.", "The remaining notes are on the crystal's structure and ground state.", "r²SCAN can give a metal moments that are too large, or that the real one lacks, and can choose the wrong order."], "values": {"unscreened_plasma_energy_of_free_electrons_eV": 6.38, "least_unscreened_plasma_energy_over_polarisations_eV": 5.55, "polarisation_of_plasmon_and_onset": "across c", "lowest_plasmon_eV": null, "interband_onset_eV": null, "reflectance_percent": {"450 nm": 64, "550 nm": 69, "633 nm": 71, "650 nm": 72}, "permittivity_at_633_nm": {"ε1": -16, "ε2": 23}, "interband_ε2": {"0.5 eV": 33, "0.75 eV": 51, "1 eV": 51, "1.25 eV": 40, "1.5 eV": 35, "2 eV": 21, "3 eV": 9.9, "5 eV": 4.8}, "plasmonic_quality_−ε1/ε2_at_633_nm": 0.72, "colour_CIELAB": {"L*": 87, "a*": 0, "b*": 4, "C*": 4}, "sunlight_absorbed_by_an_opaque_piece_percent": 29, "daylight_through_a_10_nm_film_percent": 20, "width_of_hyperbolic_range_eV": 0.0, "absorption_of_a_small_sphere_in_water_um2_per_um3": {"400 to 700 nm": 15, "700 to 1350 nm": 3.3}, "mean_interband_ε2_from_800_to_2500_nm": 44}, "structure": {"cell": {"a": 2.68, "c": 12.673}, "sites": [["Ni", "3a", 0, 0, 0], ["Pd", "3b", 0, 0, 0.5]], "relaxed_in": "r²SCAN", "starting_structure": "a calculated one from the Materials Project"}, "ground_state": {"method": "r²SCAN", "program": "dft", "energy_above_hull_meV_per_atom": 49, "magnetic_order": "ferromagnetic"}, "notes_on_the_results": {"notes": ["The free electrons' plasma energy is 6.38 eV (6.8 across c and 5.5 along c). The plasmon is given for light polarised across c, where the crystal conducts best. That polarisation's ε₁ first rises through zero at 7.90 eV, but with an ε₂ of 2.3 that is too damped to count as a plasmon. With such a loss a zero counts only if its width is under a fifth of its energy, and this one's width is 4.51 eV. That polarisation has no plasmon up to 24 eV.", "Up to 8 eV, the mean ε₂ of the transitions between bands has a local peak of 58 at 0.9 eV. For light polarised across c, the ε₂ of the transitions between bands is already over 1 at 0.3 eV, the lowest energy that is looked at, so no onset is given.", "At 633 nm, depending on the polarisation, it reflects 70% across c and 74% along c, a contrast of 4 points.", "The absorption of a small sphere of it in water has no strong, clear peak between 0.5 and 5 eV, but rises to 107 μm² per μm³ by 5 eV. The sphere's plasmon needs ε₁ near −3.5 and a small ε₂.", "From 0.62 eV to 0.87 eV, ε₁ is negative for one polarisation and positive for another, and that is the widest of several such stretches. But to count as hyperbolic it has to be larger in size than ε₂ in both, and no such range is 0.05 eV wide. Within that stretch it comes nearest at 0.75 eV, where ε is −50 + 51i across c and 12 + 79i along c."]}, "run_times": {"this_property": ["r²SCAN single point with independent-particle optics (2 atoms, 8,788 k-points, 40 bands, k·p interpolation between the k-points, spin-polarised): 2.1 min on 4 vCPUs (AMD EPYC)."]}}